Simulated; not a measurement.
{"formula": "RbLu(SO4)2", "space_group": "P2/c", "property": "spin–orbit splittings at the band edges", "method": {"name": "r²SCAN with spin–orbit coupling", "program": "dft", "known_error": "In our tests on 11 semiconductors with no atom heavier than tellurium, r²SCAN's split-off energies were typically 5% under the measured ones (in Carrier and Wei, arXiv:cond-mat/0403409), while its gaps are usually too narrow, and its spin splittings have had only one test against measurement (Sakano et al., arXiv:1205.3005)."}, "notes": ["The bands, and so the gap, were made self-consistent with spin–orbit coupling, with no atom moved.", "The crystal has an inversion, which with time reversal keeps every level twofold, so no band's spins are split.", "r²SCAN puts lutetium's filled 4f level too high, so it may form the valence top here or mix into it, where a real crystal's doesn't.", "Coordinates of k are in the reciprocal axes of the conventional cell.", "The remaining notes are on the crystal's structure and ground state.", "The gap in r²SCAN is typically 20 to 30% too narrow, by our tests."], "values": {"r²SCAN_gap_without_the_coupling_eV": 6.8, "r²SCAN_gap_with_the_coupling_eV": 6.79, "valence_top_at": "zone-boundary point k = (0.5, 0, 0)", "conduction_bottom_at": "Γ", "valence_spin_splitting_meV": 0, "valence_spin_splitting_coefficient_α_eV_Å": 0, "conduction_spin_splitting_meV": 0, "conduction_spin_splitting_coefficient_α_eV_Å": 0}, "structure": {"cell": {"a": 8.791, "b": 5.081, "c": 7.591, "beta": 95.73}, "sites": [["Rb", "2e", 0, 0.1866, 0.25], ["Lu", "2f", 0.5, 0.1025, 0.25], ["S", "4g", 0.286, 0.3228, 0.8424], ["O", "4g", 0.1441, 0.3166, 0.9234], ["O", "4g", 0.2812, 0.1515, 0.6832], ["O", "4g", 0.3257, 0.4044, 0.2971], ["O", "4g", 0.4191, 0.2077, 0.9597]], "relaxed_in": "r²SCAN", "starting_structure": "a calculated one from the Materials Project"}, "ground_state": {"method": "r²SCAN", "program": "dft", "energy_above_hull_meV_per_atom": 0, "magnetic_order": "none"}, "notes_on_the_results": {"notes": ["Without the coupling, neither edge is a threefold level that lies clear of the other bands, so no split-off energy is given."]}, "run_times": {"this_property": ["r²SCAN+SOC single point with band energies (24 atoms, 32 k-points, with a search for the band edges over many further k-points): 20 s on 16 vCPUs (AMD EPYC)."]}}